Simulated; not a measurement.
{"step": "W(C2H4)Br* → WBr* + C2H4*", "face": "W(110)", "about": "Part of a network of reactions for the thermal atomic layer deposition of W on itself. The slab was cut from the crystal at rev-vdW-DF2's lattice (a = 3.172 Å), and is 6.7 Å thick, with its lowest 50% of atoms held. In rev-vdW-DF2's tests of this slab with Cl, CO and an adatom, a finer k-mesh than the energies' moved an energy of adsorption by up to 0.04 eV (2.1%), a wider cell (where the site was the same) by 0.010 eV (0.5%), and more held layers by 0.02 eV (0.8%), where the percentages are of those energies' mean size.", "method": "Plane-wave PAW DFT in our DFT code. rev-vdW-DF2 made the structures and vibrations, from starts that learned potentials proposed, and r²SCAN+rVV10, optB88-vdW and RPBE are single points on those structures. optB88-vdW is close kin to rev-vdW-DF2, so their agreement shows little, and RPBE has no dispersion, so it binds large fragments too weakly. A star marks what is adsorbed. Each fragment is alone in its cell on a clean face, where a film that grows is crowded and rough. Energies are electronic, with no zero-point energy unless they say so. The slab is W64, with its lowest 32 atoms held, in a cell of 1.14 nm² by 25 Å, with a dipole correction. Its k-mesh is 3×3 for structures and 3×3 for energies, which are extrapolated from a Gaussian smearing of 0.2 eV. Each energy had a search for lower electronic states. rev-vdW-DF2's also tested for a magnet, and the other methods have spin only where it found one. Wavenumbers are with the slab held still, so by the reduced mass the stretch of a bond to one of its atoms is too low, by up to about half where that atom is much the lighter. Reactants and products are each at their lowest found, and apart, from runs that aren't among those timed here. Atoms count as bonded within 1.22 times the sum of their covalent radii plus 0.1 Å, and hollows of different stacking aren't told apart.", "search": "The learned potential PET-MAD began 32 scans, and refined the lowest, which it also tried at 24 other places. Another learned potential climbed from 32 copies of the lowest tops. DFT tried 3 of the lowest paths, and a lower one may exist. Moves between sites and conformers are taken to be faster than the step. One calculator jumped between all these structures, which is the likely cause of any warning on its trajectory's energy.", "known_errors": ["Against 15 barriers of small molecules on Ru, Rh, Ir and NiAl, derived from measurements (three are those of functionals that match molecular beams, one of them RPBE), the mean absolute error was 0.41 eV (46% of the mean size) in rev-vdW-DF2, 0.50 (55%) in r²SCAN+rVV10, 0.35 (39%) in optB88-vdW and 0.16 (18%) in RPBE. On average rev-vdW-DF2 put the 7 from the gas 0.56 eV (77%) too low, the 5 splittings on the surface 0.29 eV (31%) too low and the 3 recombinations 0.28 eV (22%) too high. In rev-vdW-DF2, 29 differences between them of over 0.2 eV (0.87 on average) were 58% off, and 86% had the right sign. So rev-vdW-DF2 missed our pass mark (0.2 eV and 25%, with differences under 50% off and 85% right in sign). RPBE met it. Trends between faces are barely tested. No measured case had a halogen, a precursor or a large ligand, or was on Mo or a silicide.", "In all 26 whole reactions that were checked against tabulated enthalpies (of metal halides, carbonyls and RuO₄), all four methods put the way from the gaseous precursor to the film too far uphill, by a mean 1.6 to 1.9 eV a molecule (47% to 57% of the mean size). Their spread doesn't show this error, and how it's shared among the steps is unknown.", "A random 162 steps were searched again on PET-MAD alone, about three times as hard and from another seed. In rev-vdW-DF2 its top was over 0.1 eV lower (about 14% of a typical barrier) in 24, and that much higher in 11. Only 10 of the lower ones were converged saddles that lead to the products, and those were at most 0.5 eV lower.", "As a test of the program alone, VASP made r²SCAN+rVV10 single points on the same structures for 1099 steps of smaller fragments without spin. Its barriers differed from our DFT code's by a mean 0.004 eV (0.6% of their mean size), and by at most 0.03."], "outcome": "The top is a saddle that was converged on DFT's forces, with a negative curvature along its mode. DFT relaxations from its two sides gave the structures before and after it. Those could stop at 0.05 eV/Å, so either may be a shelf and no true minimum.", "top_above_the_reactants_eV": {"rev-vdW-DF2": 1.53, "r²SCAN+rVV10": 1.57, "optB88-vdW": 1.49, "RPBE": 1.37, "range": "0.20 eV, 13% of their mean size (0.08 eV without RPBE)"}, "reaction_energy_eV": {"rev-vdW-DF2": 0.38, "r²SCAN+rVV10": 0.3, "optB88-vdW": 0.37, "RPBE": 0.11, "range": "0.27 eV, 93% of their mean size (0.08 eV without RPBE)", "signs": "agree"}, "rates": {"about": "By transition-state theory, at kT/h over the highest in free energy of the top and the two sides, with no tunnelling, diffusion or count of equivalent paths. Where two fragments meet, a constant is per site, and is to be multiplied by both coverages. The adsorbate's atoms vibrate harmonically on a rigid slab, with imaginary modes and those under 50 cm⁻¹ raised to that, which understates the entropy of what is loosely bound.", "°C": [200, 300, 400], "forward": {"rev-vdW-DF2_zero_point_change_to_the_top_eV": -0.02, "rev-vdW-DF2_prefactor_over_the_top_at_300_°C_per_s": "2.8e+12", "log10_rate_constant_per_s": {"rev-vdW-DF2": [-3.7, -0.9, 1.1], "r²SCAN+rVV10": [-4.1, -1.2, 0.8], "optB88-vdW": [-3.3, -0.5, 1.4], "RPBE": [-2.0, 0.6, 2.3], "range": [2.1, 1.8, 1.5], "range_without_RPBE": [0.8, 0.7, 0.6]}}, "backward": {"rev-vdW-DF2_zero_point_change_to_the_top_eV": 0.0, "rev-vdW-DF2_prefactor_over_the_top_at_300_°C_per_s": "1.8e+12", "log10_rate_constant_per_s": {"rev-vdW-DF2": [0.0, 2.1, 3.6], "r²SCAN+rVV10": [-1.3, 1.1, 2.7], "optB88-vdW": [0.2, 2.3, 3.8], "RPBE": [-1.2, 1.2, 2.8], "range": [1.5, 1.2, 1.1], "range_without_RPBE": [1.5, 1.2, 1.1]}}}, "in_rev-vdW-DF2": {"apart": {"W(C2H4)Br*": "W to 4 W; Br to 1 W; C to 3 W; C to 1 W", "WBr*": "W to 4 W", "C2H4*": "C to 3 W; H to 1 W (×2); C to 2 W"}, "along_the_path": {"before": {"eV_against_the_top_on_the_structures_mesh": -0.94, "parting_W1–C6_Å": 2.23, "bonded": "W to 4 W; C to 3 W; H to 1 W (×2); C to 1 W"}, "top": {"eV_against_the_top_on_the_structures_mesh": 0.0, "parting_W1–C6_Å": 3.65, "bonded": "W to 4 W; C to 3 W; H to 1 W (×2); C to 2 W"}, "after": {"eV_against_the_top_on_the_structures_mesh": -1.17, "parting_W1–C6_Å": 5.03, "bonded": "W to 4 W; C to 3 W; H to 1 W (×2); C to 2 W"}}, "at_the_top": {"bonds_to_the_slab_Å": {"W1–W(s)": [2.45, 2.47, 2.94, 3.33], "C3–W(s)": [2.34, 2.48, 2.48], "H4–W(s)": [2.02], "C6–W(s)": [2.2, 2.43], "H7–W(s)": [2.05]}, "own_bonds_Å": {"W1–Br2": 2.47, "C3–H4": 1.17, "C3–H5": 1.1, "C3–C6": 1.51, "C6–H7": 1.16, "C6–H8": 1.1}, "bader_charge_e": -1.01, "bader_charges_e": {"W1": 0.31, "Br2": -0.52, "C3": -0.48, "H4": -0.03, "H5": 0.07, "C6": -0.4, "H7": -0.04, "H8": 0.08}, "work_function_eV": {"clean": 5.02, "with_it": 5.05}, "d_band_centre_of_the_bonded_atoms_when_clean_eV": 0.0, "largest_move_of_a_slab_atom_Å": 0.18, "wavenumbers_cm-1": "56i 20 35 124 141 186 241 249 317 377 486 621 655 847 933 1016 1062 1116 1390 1392 2256 2383 2935 3017", "structure_Å": "W1 0.00 0.00 1.93; Br2 0.14 0.83 4.25; C3 1.87 3.54 1.77; H4 2.34 4.59 1.97; H5 2.39 2.90 2.51; C6 0.37 3.64 1.93; H7 0.06 4.74 2.05; H8 -0.09 3.15 2.80; W(s) -1.47 -0.24 -0.03; W(s) -0.44 -2.73 0.08; W(s) 1.48 -0.20 0.00; W(s) 0.41 2.32 0.17; W(s) 3.18 2.38 0.02; W(s) 2.30 4.98 -0.01; W(s) -0.52 4.96 0.09"}}, "run_times": ["a search for a fragment's poses with the learned potential PET-MAD (72 atoms): 740 s on 16 vCPUs (Intel Xeon).", "a search for a step's saddles with the learned potential PET-MAD (72 atoms): 1,223 s on 16 vCPUs (AMD EPYC).", "rev-vdW-DF2 search for a saddle and its ends in our DFT code, with the learned potential PET-MAD choosing the steps (72 atoms): 3,294 s on 16 vCPUs (Intel Xeon).", "rev-vdW-DF2 relaxation of a slab in our DFT code (64 atoms): 78 s on 16 vCPUs (Intel Xeon).", "rev-vdW-DF2 single point on a slab in our DFT code, with a search for lower electronic states, 3 runs (64 to 72 atoms): 122 to 415 s each on 16 vCPUs (AMD EPYC, Intel Xeon).", "r²SCAN+rVV10 single point on a slab in our DFT code, with a search for lower electronic states, 2 runs (64 to 72 atoms): 151 to 222 s each on 16 vCPUs (AMD EPYC).", "optB88-vdW single point on a slab in our DFT code, with a search for lower electronic states, 2 runs (64 to 72 atoms): 45 to 57 s each on 16 vCPUs (AMD EPYC).", "RPBE single point on a slab in our DFT code, with a search for lower electronic states, 2 runs (64 to 72 atoms): 29 to 69 s each on 16 vCPUs (AMD EPYC, Intel Xeon).", "searches for saddles and their ends with a learned potential, and not DFT (72 atoms): 18 s on one shared H100.", "rev-vdW-DF2 force constants of an adsorbate by finite differences in our DFT code, 2 runs (72 atoms): 742 to 1,719 s each on 16 vCPUs (AMD EPYC, Intel Xeon)."]}